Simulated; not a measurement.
{"formula": "GdIn3", "space_group": "Pm-3m", "property": "Bader charges", "method": {"name": "r²SCAN, with Bader's analysis of the density", "program": "our DFT code", "known_error": "In our tests on over 100 crystals, our DFT code's and VASP's mean charges of an element differed by 0.01 e in the median, and by about 0.3 e at most, in perchlorates, where our DFT code's match a calculation with all the electrons."}, "notes": ["A Bader charge is not an oxidation state: in a salt it's usually smaller, and in an alloy it also counts how the atoms share the space.", "Our own script averages the atoms' charges, and gives any maximum of the density on a bond between two like atoms of a non-metal or metalloid to those atoms.", "Electrons between the atoms, as in an electride, count as an atom's unless the density has a maximum there.", "The remaining notes are on the crystal's structure and ground state.", "r²SCAN can choose the wrong magnetic order in a metal."], "values": {"mean_charges_e": {"Gd": 1.28, "In": -0.43}, "mean_basin_volumes_Å3": {"Gd": 19.6, "In": 26.6}}, "structure": {"cell": {"a": 4.632}, "sites": [["Gd", "1a", 0, 0, 0], ["In", "3c", 0, 0.5, 0.5]], "relaxed_in": "r²SCAN", "starting_structure": "a calculated one from the Materials Project"}, "ground_state": {"method": "r²SCAN", "program": "our DFT code", "energy_above_hull_meV_per_atom": 0, "magnetic_order": "antiferromagnetic"}, "run_times": {"this_property": ["Our DFT code, r²SCAN single point with Bader charges (8 atoms, 432 k-points, spin-polarised): 34 s on 4 vCPUs (AMD EPYC)."]}}